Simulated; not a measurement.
{"formula": "ZnS", "space_group": "P6_3mc", "property": "relaxed structure and ground state", "method": {"name": "r²SCAN-L", "program": "VASP 6.6.1", "in_general": "The crystal is relaxed with density functional theory in VASP, a plane-wave PAW code, using r²SCAN-L, a meta-GGA functional that takes the density's Laplacian in place of the orbitals' kinetic energy, with spin. DFT starts from a learned potential's guess (PET-MAD or PET-OMat) where that lies near the starting structure, and from the starting structure too where the guess goes far. A few collinear magnetic orders are tried wherever a moment survives, and the relaxation keeps the starting symmetry unless such an order lowers it. All this is at 0 K, for perfectly ordered crystals, without zero-point energy, spin–orbit coupling, a Hubbard U or long-range dispersion forces. VASP gives the energies, forces and stresses, and our own optimiser moves the atoms and the cell, with the stress corrected for the finite cutoff. With moments it converges badly in VASP at these settings. In our tests on 16 small magnets a tenth of its runs failed, and only four crystals had a result after four or more hours on 16 CPUs. Four elements that it doesn't take here converged in it to energies that seem too low by over 0.1 eV per atom, and a compound could do the same.", "caveats": ["In our tests this functional took one or more elements, which it isn't run on, to energies that seem too low by over 0.1 eV per atom. A compound could do the same."]}, "values": {"volume_Å3_per_atom": 19.67, "density_g_per_cm3": 4.11, "formation_energy_eV_per_atom": -0.934, "band_gap_eV": 2.46, "least_direct_gap_eV": 2.46, "magnetic_order": "none"}, "structure": {"cell": {"a": 3.812, "c": 6.252}, "sites": [["Zn", "2b", "1/3", "2/3", 0], ["S", "2b", "1/3", "2/3", 0.3742]], "relaxed_in": "r²SCAN-L", "starting_structure": "a measured one from the Crystallography Open Database", "before_relaxation": {"space_group": "P6_3mc", "cell": {"a": 3.823, "c": 6.261}, "sites": [["Zn", "2b", "1/3", "2/3", 0], ["S", "2b", "1/3", "2/3", 0.3748]]}}, "measured": ["Measured at an unlisted temperature: a = 3.823 Å and c = 6.261 Å (Kisi and Elcombe, Acta Crystallographica C, 1989; COD 1100044). The relaxed volume is 0.7% smaller. In the measured cell, the relaxed fractional coordinates put every atom within 0.01 Å of its measured place."], "notes_on_the_results": {"notes": ["Relaxed ZnS: space group P6_3mc, 4 atoms in the primitive cell, 19.67 Å³ per atom, 4.11 g/cm³", "Neighbours: Zn has 4 S at 2.34 Å [ZnS₄ tetrahedron]. S has 4 Zn at 2.34 Å. The shortest Zn–Zn distance is 3.81 Å.", "Formation energy: −0.934 eV per atom, from hcp Zn (space group P6_3/mmc) and orthorhombic S₈ (space group Fddd).", "Magnetism: no moments survive from a start with parallel spins.", "Band gap (r²SCAN-L): 2.46 eV, direct, at Γ."]}, "run_times": {"this_calculation": ["VASP, r²SCAN-L single point, 2 runs (4 atoms): 49 s (75 k-points, spin-polarised, light settings) and 73 s (320 k-points) on 4 vCPUs.", "The learned potential PET-OMat, finite-difference Hessian to precondition DFT's relaxation (4 atoms): 9 s on 4 vCPUs (AMD EPYC).", "VASP, r²SCAN-L relaxation (4 atoms, 75 k-points, 3 steps): 1.9 min on 4 vCPUs (Intel Xeon).", "VASP, r²SCAN-L single point with band energies (4 atoms, 144 k-points, bands at 91 k-points): 2.2 min on 4 vCPUs (Intel Xeon).", "Together these used 25 vCPU-minutes."]}}